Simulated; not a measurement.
{"formula": "VRh2Pt", "space_group": "P4/mmm", "property": "orbital make-up of the electronic states", "method": {"name": "r²SCAN, with Löwdin's projections of the states", "program": "our DFT code", "known_error": "In our tests on 61 crystals, our DFT code and VASP agreed within 0.05 eV on a centre and 1 point on a share nine times in ten, but another choice of orbitals often changes a share by 10 to 60% of itself, and typically moves a centre by 0.1 eV, or by 0.3 for an early metal's d and 0.7 for a metal's p."}, "notes": ["Our DFT code projects the states on free atoms' orbitals, made orthogonal by Löwdin's method, and our own script averages over energy, so counts and shares are approximate.", "A shell's centre is the mean energy of the middle 80% of its filled states, over all its element's atoms, and its marks are the means around their 10% and 90% points. Its count includes its share of the bonds, so a formally empty shell has one too.", "Energies are from the Fermi level, and states are counted down to −12 eV, or −17 for V 3d. A shell may have gaps between its marks, so its centre is a mean and needn't be a level. Weight in a distant band can pull a mark far out, and the centre too.", "Densities of states are of both spins, and are converged to about 5%, except beside narrow peaks and in dips. Those at the Fermi level are averaged over about 0.1 eV, so beside a steep edge they take in its tail.", "The rest of the states lies in shells that aren't named, such as most elements' outer s, or in no orbital, as between the atoms. Most metals' empty p shells aren't projected on, so their neighbours' counts and shares take in part of that weight.", "These states are calculated without spin–orbit coupling, which would split Pt 5d.", "The remaining notes are on the crystal's structure and ground state.", "r²SCAN can give a metal moments that are too large, or that the real one lacks, and can choose the wrong order."], "structure": {"cell": {"a": 3.834, "c": 3.771}, "sites": [["V", "1a", 0, 0, 0], ["Rh", "2e", 0, 0.5, 0.5], ["Pt", "1c", 0.5, 0.5, 0]], "relaxed_in": "r²SCAN", "starting_structure": "a calculated one from the Alexandria database"}, "values": {"filled_shells": {"V 3d": {"electrons_per_atom": 3.7, "centre_eV": -2.51, "lower_mark_eV": -5.5, "upper_mark_eV": -0.4}, "Rh 4d": {"electrons_per_atom": 8.2, "centre_eV": -3.18, "lower_mark_eV": -5.8, "upper_mark_eV": -1.0}, "Pt 5d": {"electrons_per_atom": 8.8, "centre_eV": -4.34, "lower_mark_eV": -6.1, "upper_mark_eV": -1.6}}, "states_at_the_fermi_level_per_eV_per_atom": 0.82, "mean_states_per_eV_per_atom_in_ranges_from_the_fermi_level": {"−1.5 to 0 eV": 0.87, "−0.3 to 0 eV": 0.73, "0 to 0.3 eV": 1.05, "0 to 1.5 eV": 1.33}, "shares_at_the_fermi_level_percent": {"Rh 4d": 44, "V 3d": 37, "Pt 5d": 14, "the rest": 5}, "states_at_the_fermi_level_per_eV_per_atom_of_its_element": {"V 3d": 1.21, "Rh 4d": 0.72, "Pt 5d": 0.47}}, "ground_state": {"method": "r²SCAN", "program": "our DFT code", "energy_above_hull_meV_per_atom": 0, "magnetic_order": "antiferromagnetic"}, "notes_on_the_results": {"notes": ["Within 1.5 eV of the Fermi level the density of states, per eV and atom and averaged over about 0.1 eV, is highest (1.75) at +0.95 eV. Within 1.5 eV of the Fermi level it is lowest (0.57) at −0.40 eV."]}, "run_times": {"this_property": ["Our DFT code, r²SCAN single point with density of states (8 atoms, 9×9×9 k-mesh, 17×17×17 k-mesh for the density of states, spin-polarised): 34 s on 16 vCPUs (AMD EPYC)."]}}